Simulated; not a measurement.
{"formula": "Mg3RhBi", "space_group": "Pm", "property": "optical response and colour of a metal", "method": {"name": "r²SCAN", "program": "dft", "known_error": "In our tests on 21 metals, its reflectance near 633 nm missed the measured one by 4 percentage points in the median, but by 19 to 28 in copper, TiN and AuAl₂, and in an earlier test by 38 in VN."}, "notes": ["The spectrum is that of independent particles, without local fields or spin–orbit coupling. The free electrons' damping isn't calculated, but taken as 0.1 eV. The transitions between bands are smeared by 0.1 eV, and their lifetimes, which would smooth peaks and dips, are left out.", "A reflectance is a flat surface's at normal incidence, and the colour is that of its mirror reflection in daylight. They and ε are means over polarisations. The film is free-standing and has that mean ε, and the sunlight is AM1.5G. The sphere is far smaller than the wavelength, and a value for a range is a mean over photon energy.", "The lowest plasmon is taken as the first energy at which ε₁ rises through zero with an ε₂ under 2, or under 5 if that zero is sharp. The strongest peak of energy loss can lie far higher. Over 8 eV ε₁ often grazes zero, so the plasmon can be many eV wide, and another zero could have counted. Its energy hasn't been tested against measurement."], "values": {"unscreened_plasma_energy_of_free_electrons_eV": 3.5, "least_unscreened_plasma_energy_over_polarisations_eV": 2.1, "polarisation_of_plasmon_and_onset": "in the direction in which the crystal conducts best", "lowest_plasmon_eV": 13.33, "interband_onset_eV": null, "reflectance_percent": {"450 nm": 53, "550 nm": 55, "633 nm": 58, "650 nm": 58}, "permittivity_at_633_nm": {"ε1": -3.4, "ε2": 20}, "interband_ε2": {"0.5 eV": 50, "0.75 eV": 43, "1 eV": 40, "1.25 eV": 29, "1.5 eV": 25, "2 eV": 19, "3 eV": 12, "5 eV": 6.0}, "plasmonic_quality_−ε1/ε2_at_633_nm": 0.17, "colour_CIELAB": {"L*": 79, "a*": 1, "b*": 2, "C*": 2}, "sunlight_absorbed_by_an_opaque_piece_percent": 40, "daylight_through_a_10_nm_film_percent": 24, "width_of_hyperbolic_range_eV": 0.0, "absorption_of_a_small_sphere_in_water_um2_per_um3": {"400 to 700 nm": 17, "700 to 1350 nm": 4.9}, "mean_interband_ε2_from_800_to_2500_nm": 37}, "structure": {"cell": {"a": 5.503, "b": 4.559, "c": 8.769, "beta": 104.68}, "sites": [["Mg", "1a", 0, 0, 0], ["Mg", "1a", 0.1431, 0, 0.4974], ["Mg", "1a", 0.4652, 0, 0.8518], ["Mg", "1a", 0.6126, 0, 0.3422], ["Mg", "1b", 0.0933, 0.5, 0.743], ["Mg", "1b", 0.3993, 0.5, 0.0833], ["Rh", "1a", 0.8311, 0, 0.6791], ["Rh", "1b", 0.7437, 0.5, 0.9097], ["Bi", "1b", 0.5405, 0.5, 0.5918], ["Bi", "1b", 0.9461, 0.5, 0.2383]], "relaxed_in": "r²SCAN", "starting_structure": "a calculated one from the Alexandria database"}, "ground_state": {"method": "r²SCAN", "program": "dft", "energy_above_hull_meV_per_atom": 136, "magnetic_order": "none"}, "notes_on_the_results": {"notes": ["The free electrons' plasma energy is 3.50 eV (4.6 along b, 3.3 along a and 2.1 perpendicular to the ab plane). The plasmon is given for light polarised in the direction in which the crystal conducts best. With the transitions between bands, the lowest plasmon lies at 13.33 eV, where that polarisation's ε₁ rises through zero and ε₂, with the free electrons' part, is 0.69.", "For light polarised in the direction in which the crystal conducts best, the ε₂ of the transitions between bands is already over 1 at 0.3 eV, the lowest energy that is looked at, so no onset is given. A clear window, in which it stays under 1 just above the plasmon, is looked for only where the plasmon lies under 5 eV.", "At 633 nm, by axis, ε is −5.6 + 19i at 6° from a, −5.1 + 16i along b and 0.59 + 25i nearly perpendicular to the ab plane.", "The absorption of a small sphere of it in water has no strong, clear peak between 0.5 and 5 eV, but rises to 90 μm² per μm³ by 5 eV. The sphere's plasmon needs ε₁ near −3.5 and a small ε₂.", "From 0.3 eV, the lowest energy that is looked at, to 2.08 eV, ε₁ is negative for one polarisation and positive for another. But to count as hyperbolic it has to be larger in size than ε₂ in both, and no such range is 0.05 eV wide. Within that stretch it comes nearest at 0.75 eV, where ε is −20 + 44i along b and 16 + 36i nearly perpendicular to the ab plane."]}, "run_times": {"this_property": ["r²SCAN single point with independent-particle optics (10 atoms, 288 k-points, 144-point k-mesh for the optics, 134 bands, k·p interpolation between the k-points): 50 s on 16 vCPUs (Intel Xeon)."]}}